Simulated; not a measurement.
{"formula": "Cs2KVF6", "space_group": "R-3m", "property": "Bader charges", "method": {"name": "r²SCAN+U (U = 1 eV on V), with Bader's analysis of the density", "program": "our DFT code", "known_error": "In our tests on over 100 crystals, our DFT code's and VASP's mean charges of an element differed by 0.01 e in the median, and by about 0.3 e at most, in perchlorates, where our DFT code's match a calculation with all the electrons."}, "notes": ["A Bader charge is not an oxidation state: in a salt it's usually smaller, and in an alloy it also counts how the atoms share the space.", "Our own script averages the atoms' charges, and gives any maximum of the density on a bond between two like atoms of a non-metal or metalloid to those atoms.", "The remaining notes are on the crystal's structure and ground state.", "In our tests on five chlorides and bromides, the gap in r²SCAN with a U was up to 1.5 eV too narrow. We have tested no fluoride, whose gap may be several eV too narrow.", "r²SCAN+U can choose the wrong magnetic order, or give one to a crystal that really has none.", "With a U, an order of the d orbitals can distort a crystal far more than it really does."], "caution": "The crystal's structure or ground state is in some doubt; see the notes after the results.", "structure": {"cell": {"a": 6.385, "c": 15.72}, "sites": [["Cs", "6c", 0, 0, 0.2492], ["K", "3a", 0, 0, 0], ["V", "3b", 0, 0, 0.5], ["F", "18h", 0.144, 0.856, 0.5719]], "relaxed_in": "r²SCAN+U (U = 1 eV on V)", "starting_structure": "a measured one from the Crystallography Open Database"}, "values": {"mean_charges_e": {"Cs": 0.92, "K": 0.89, "V": 2.11, "F": -0.81}, "mean_basin_volumes_Å3": {"Cs": 33.7, "K": 17.9, "V": 7.7, "F": 15.3}}, "ground_state": {"method": "r²SCAN+U", "program": "our DFT code", "energy_above_hull_meV_per_atom": 0, "magnetic_order": "ferromagnetic", "kind_of_order_is_decided_in_this_method": false}, "notes_on_the_results": {"notes": ["The remaining notes are on the crystal's structure and ground state.", "The crystal's structure is within 0.1 Å of space group Fm-3m.", "The crystal's relaxation began in space group Fm-3m with 10 atoms in the primitive cell, and didn't keep that symmetry.", "The magnetic order is undecided, since the lowest states are too close to rank with confidence."]}, "run_times": {"this_property": ["Our DFT code, r²SCAN+U single point with Bader charges (10 atoms, 6×6×6 k-mesh, spin-polarised): 21 s on 4 vCPUs (AMD EPYC)."]}}